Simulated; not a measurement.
{"title": "Selective deposition: Ru(EtCp)₂ [bis(ethylcyclopentadienyl)ruthenium] on a layer of the inhibitor Si(nBu)(OH)₃ [butyltrihydroxysilane] on amorphous SiO₂ with 4.1 OH per nm²", "layer": {"each_molecule_binds_by": "Si(nBu)(OH)₃ + H* → SiC₄H₁₁O₂* + H₂O", "molecules_in_the_full_cell": 4, "molecules_per_nm2": 2.8, "note": "The layer is taken as given here, whether or not it would form and last at a process's temperature."}, "notation": "A star marks what is bound to the surface, and an inhibitor's group is written as its formula in square brackets.", "series": [{"series": "Selective deposition: Ru(EtCp)₂ [bis(ethylcyclopentadienyl)ruthenium] on a layer of Si(nBu)(OH)₃ [butyltrihydroxysilane] on each surface", "what_changes": "the surface"}, {"series": "Selective deposition: each precursor on a layer of Si(nBu)(OH)₃ [butyltrihydroxysilane] on amorphous SiO₂ with 4.1 OH per nm²", "what_changes": "the precursor"}, {"series": "Selective deposition: Ru(EtCp)₂ [bis(ethylcyclopentadienyl)ruthenium] on a layer of each inhibitor on amorphous SiO₂ with 4.1 OH per nm²", "what_changes": "the inhibitor"}], "method": {"slab": "The slab was cut from a glass that the learned potential PET-MAD-S 1.6 quenched from the melt, and that r²SCAN+rVV10 relaxed to zero stress. Its lower part is held, and the cut bonds there are capped with H or OH. That potential chose which silanols to condense, and annealed the top, and r²SCAN+rVV10 then chose among several forms. Learned potentials proposed the layer's packing. For this record DFT relaxed all but the 34 held atoms of the slab's 169 (Si₃₃C₁₆H₅₂O₆₈), in a periodic cell of 12.05 by 12.04 Å at 91° (1.45 nm²) that is 32.5 Å high. Those atoms and that height are the full layer's.", "dft": "Plane-wave PAW DFT, with a cutoff of 540 eV (around which the plane waves fade out), the Γ point alone, Gaussian smearing of 0.01 eV and a dipole correction. Each gas is one molecule in a box, at the same cutoff. Structures were converged on r²SCAN+rVV10's own forces, to 0.05 eV/Å, or at worst 0.1, unless a doubt says otherwise, by our optimiser, in which a learned potential only chooses the next point. Each energy is then a single point with a search for lower electronic states, magnetic ones included. The values in HSE06-D3(BJ), optB88-vdW, rev-vdW-DF2 and ωB97M-V are such single points on r²SCAN+rVV10's structures, and not those methods' own minima or saddles.", "search": "The structures were proposed by the potential PET-MAD (PET-MAD-S 1.6, learned from r²SCAN without spin), with D3(BJ) added. For binding, the whole precursor was dropped on the layer from up to 28 starts, and the lowest were briefly annealed with the layer. A reaction's own start counts as bound too, unless the potential's way in to it has a hump that would hinder it. A lower start behind such a hump is noted, or listed as a reaction if it binds by over 1.8 eV. Each search's energies count from the lowest, in DFT, of a few forms of the layer alone, among them any lower one that it had itself made. These reactions were searched, unless a note says otherwise: up to three sorts with the face itself, at the roomiest places that the layer leaves, and the likeliest of a few sorts of attack on the inhibitor. For each, the precursor was lowered into the layer from up to 28 starts, held with its bonds half made, and annealed. The lowest structures were climbed to saddles, or scanned along those bonds. Where the top was low, the precursor was also drawn back out by stages, to look for a higher point on its way in. DFT then converged the best path's top and its products, but didn't follow the path between them. A saddle has a negative curvature in DFT along the reacting bonds, and may have soft unstable motions besides. Where none was reached, the top is a structure that springs held, without the springs' energy, which can lie above or below the true saddle. Where the way in has a top too, the values are for the one whose free energy at 500 K is estimated to be higher, and each rate takes whichever is higher by its own method and temperature. A second learned potential also annealed some of the best structures, and its structure is used where DFT found that clearly lower. Where that had lowered a saddle much, its products were also relaxed from there, and are given if they're clearly lower. A lower pose or path, or another reaction altogether, may exist.", "states": "All of these are r²SCAN+rVV10's, unless a key names another method. An atom's number is its place in the cell, and a bonded neighbour is any atom within about 1.3 times the sum of the covalent radii, which at a saddle can be a mere contact. Energies count from the surface before the step, with any arriving gas far away. A slab's gap and edges are those of the whole thin slab at its k-points, surface states and underside included, so they aren't the material's own. The dipole is the whole cell's, and is positive where its positive end is on top. The room above a site is the mean distance to the inhibitors' nearest heavy atom from points 1.5, 3 and 4.5 Å above it, each counted up to 6 Å. Positions are those of the precursor and the atoms that hold it, with the vacuum along +z.", "rates": "Rates are by transition-state theory, from each named method's energies on r²SCAN+rVV10's structures, with a value for each temperature. The spread is the range of the methods' logarithms. rev-vdW-DF2 and optB88-vdW are close kin, so their agreement shows little. Gases are ideal, with their translation, rigid rotation, symmetry number and spin. Estimated vibrations come from a rule of ours, which turns a gas's rigid motions into soft vibrations and is fitted to calculated ones, so their prefactors are only typical ones. On 919 calculated states, most of them outside that fit, it misses the free energy's thermal part by 12% on average (about 13-fold in a rate at 280 °C), and by far more with bulky ligands, so it's shifted to match a like calculated state where there is one. For a bulky precursor that is bonded or reacting on an insulator's layer, that shift instead comes from fits of ours to how tightly its structure is held, made on about 4,000 calculated states. With each face left out in turn, they miss those states' thermal part by 5% on average (about threefold in a rate at 250 °C). They're less sure in the most crowded states, and at a top that is no saddle. Every site is taken to cover 0.2 nm², to match the calculated one, to ignore its neighbours and to trap each molecule that strikes it while it's empty. Desorption follows from that by detailed balance. “At once” marks a constant over kT/h, about 10¹³ s⁻¹, where this theory fails and no spread is given. A reaction's rate is how fast an unreacted site is converted for good, if that were its only reaction. A product can fall back until its by-product leaves, or until a further step uses it up, which is assumed to take a second. Only the time that a site spends unreacted is counted, so a rate can exceed that step's. The rate includes the wait for a molecule, so it can't exceed the collisions, and methods that all reach that limit may still differ on the barrier. Tunnelling, other conformers and a weakly bound molecule's free gliding are left out, so the spread isn't the whole error. These are single steps on an ideal face, and not rates of growth."}, "known_errors": ["This method's transition states missed our check against measurements: r²SCAN+rVV10 put 18 of 19, mostly of small molecules on silicon and metals, lower against the gas than experiments do, and was off by 0.38 eV on average (76% of their mean size, or 3.7 decades in a rate at 250 °C), and rev-vdW-DF2 by 0.30 eV (59%). A second check judged r²SCAN+rVV10's mean errors by pass marks that we fixed beforehand. Its measurements are mostly of small molecules, and its desorptions mostly of weakly bound ones, near 200 K. The 55 free-energy barriers to desorption from metals were 22% off, mostly too high, which passes, but is no better than guessing one value for all (rev-vdW-DF2 was 30% off, mostly too low, and misses). Without Au and Ag r²SCAN+rVV10's error is 32%, which would miss. The 31 on bare oxides and graphite were 18% off, which passes (rev-vdW-DF2 was 29% off, and misses). The 20 prefactors of desorption were 1.5 decades off, mostly too high, which only just passes, but is no better than guessing one value for all. The 16 free-energy barriers to a first reaction on metals were 26% off, mostly too low, which misses (rev-vdW-DF2 was 26% off, mostly too low, and misses). The 14 free-energy barriers to a layer's decomposition on metals were 51% off, mostly too high, which misses, and is no better than guessing one value for all (rev-vdW-DF2 was 50% off, and misses). The worst was four times too high, in a perfect layer that left its fragments no free site, and 3 more layers gave no value. The 10 chances that a precursor reacts at a collision were 4.2 decades off, too high in 8, which misses, and is no better than guessing one value for all (rev-vdW-DF2 was 4.0 decades off, too high in 8, and misses). About half of those references are our estimates from the dose that saturates a face, whereas the calculation is for its best site. The 12 chances that H₂ or CH₄ reacts at a collision with a metal were 1.6 decades off, too high in 12, which passes (rev-vdW-DF2 was 1.0 decades off, too high in 10, and passes). The 43 full layers' densities were 27% off, which misses. On metals the outcome was right for 42 of 43 molecules that react on heating, and 18 of 27 that leave whole, which misses. Another 5 of its slowest cases hadn't ended. No rate was checked for a precursor of Mo, Ru or Hf, on a native oxide, or for any precursor on a layer.", "The layer is one packing in a small periodic cell, on an ideal slab, and a missing molecule repeats in every cell. A real layer has a range of gaps, and boundaries and dirt, and can spread aside to make room. A co-reactant can also change it, as by hydrolysing a silane's remaining ligands. So these numbers don't say whether a real film grows. No barrier in a layer has been checked against a measurement.", "Forty cases on layers were searched again, from another seed and with twice the effort. In r²SCAN+rVV10, 76 bound states moved by 0.06 eV on average (5% of the binding), and three were lower by 0.2 to 0.9 eV. 126 reactions' tops moved by 0.15 eV (13% of their mean distance from the gas's level): 12 were lower by 0.2 to 1.3 eV, and 14 higher by 0.2 to 1.0. So the fastest rate at 250 °C moved over a hundredfold on 17 of 75 faces. Both searches share their potentials and their rules for sites, and can miss the same path.", "Outside the rates, energies are electronic ones, extrapolated to no smearing, with no zero-point, thermal or entropy terms and no spin–orbit coupling. They hold for this slab and coverage, and the slab's size wasn't varied for this case.", "These are calculated steps on ideal slabs, and no forecast of whether or where a film grows, even where the methods agree. A rule that we built on such steps called 22 of 50 published cases of selective deposition rightly (44%), where always saying “no selectivity” gets 25.", "The SiO₂ slab isn't in its lowest form. The values here count from the slab as it was prepared, unless they say otherwise."], "doubts": ["This is one patch of 1.5 nm² of one glass, whose sites differ from each other and from other patches'. It has strained small rings, and hollows about 5 Å deep."], "on_the_full_layer": {"the_layer_alone": {"room_above_the_roomiest_site_Å": 2.5, "gap_eV": {"r²SCAN+rVV10": 5.04, "HSE06-D3(BJ)": 5.98}, "band_edges_from_the_vacuum_eV": {"r²SCAN+rVV10": {"highest_filled": -7.01, "lowest_empty": -1.97}, "HSE06-D3(BJ)": {"highest_filled": -7.7, "lowest_empty": -1.71}}, "dipole_e_Å": -0.55}, "binding": {"value": {"quantity": "adsorption energy of the whole precursor, which is negative where it binds", "eV": {"r²SCAN+rVV10": -0.88, "HSE06-D3(BJ)": -0.88, "optB88-vdW": -1.21, "rev-vdW-DF2": -0.77, "ωB97M-V": -1.04}, "agreement": "The slab's 5 methods with dispersion agree on the sign, and span 0.44 eV, or 50% of r²SCAN+rVV10's value."}, "held_by": "no bond or hydrogen bond, going by distances", "shortest_distances_Å": {"its H to an inhibitor's O": 2.41}, "height_of_its_Ru_above_the_undisturbed_layer's_highest_heavy_atom_Å": 0.2, "bader_charge_of_the_bound_molecule_e": 0.01}, "reactions": [{"sort": "exchange of its EtCp with the face's O–H", "equation": "O–H* + Ru(EtCp)₂ → O–Ru(EtCp)* + EtCpH"}, {"sort": "an attack at the inhibitor's own O–H", "equation": "[C₄H₁₀O₂Si]H* + Ru(EtCp)₂ → [C₄H₁₀O₂Si]Ru(EtCp)* + EtCpH", "outcome": "DFT converged a saddle, which in the learned potential leads from the whole precursor to the products. On the way in between the inhibitors, the potential found no hump that lay above both its own top of the reaction and a level 1.1 eV under the gas.", "values": [{"quantity": "energy of the saddle, from the layer and the gas apart", "eV": {"r²SCAN+rVV10": 1.11, "HSE06-D3(BJ)": 1.29, "optB88-vdW": 0.66, "rev-vdW-DF2": 1.14, "ωB97M-V": 1.26}, "agreement": "The slab's 5 methods with dispersion agree on the sign, and span 0.63 eV, or 57% of r²SCAN+rVV10's value."}, {"quantity": "barrier, from the bound precursor to the saddle", "eV": {"r²SCAN+rVV10": 1.99, "HSE06-D3(BJ)": 2.17, "optB88-vdW": 1.87, "rev-vdW-DF2": 1.91, "ωB97M-V": 2.3}, "agreement": "The slab's 5 methods with dispersion span 0.43 eV, or 22% of r²SCAN+rVV10's value."}, {"quantity": "reaction energy with all the products on the surface, from the layer and the gas apart", "eV": {"r²SCAN+rVV10": 0.24, "HSE06-D3(BJ)": 0.49, "optB88-vdW": -0.22, "rev-vdW-DF2": 0.27, "ωB97M-V": 0.39}, "agreement": "The slab's 5 methods with dispersion disagree on the sign, and span 0.71 eV, or 296% of r²SCAN+rVV10's value."}, {"quantity": "reaction energy with its last product in the gas, from the layer and the gas apart", "eV": {"r²SCAN+rVV10": 1.83, "HSE06-D3(BJ)": 1.89, "optB88-vdW": 1.51, "rev-vdW-DF2": 1.86, "ωB97M-V": 1.85}, "agreement": "The slab's 5 methods with dispersion agree on the sign, and span 0.38 eV, or 21% of r²SCAN+rVV10's value."}], "states": [{"state": "the reaction's top", "energy_eV": 1.11, "lengths_Å": {"H149–C171": 1.36, "Ru170–O148": 2.22, "O148–H149": 1.23, "Ru170–C171": 3.03, "Ru170–C172": 2.73, "Ru170–C175": 2.27, "Ru170–C176": 2.3, "Ru170–C177": 2.78}, "height_of_its_Ru_above_the_undisturbed_layer's_highest_heavy_atom_Å": -1.0, "bonded_neighbours_Å": {"O148": "H149 1.23, Si134 1.64, Ru170 2.22", "H149": "O148 1.23, C171 1.36", "Ru170": "C191 2.12, C187 2.12, C193 2.14, C192 2.14, C188 2.15, C175 2.27, C176 2.30, O148 2.22", "C171": "H178 1.08, H149 1.36, C177 1.44, C172 1.45"}, "bader_charges_e": {"O148": -1.44, "H149": 0.44, "Ru170": 0.76, "C171": -0.2}, "gap_eV": {"r²SCAN+rVV10": 2.65, "HSE06-D3(BJ)": 3.73}, "dipole_e_Å": -0.18}, {"state": "the products on the surface", "energy_eV": 0.24, "lengths_Å": {"H149–C171": 1.09, "Ru170–O148": 2.15, "O148–H149": 2.21, "Ru170–C171": 2.74, "Ru170–C172": 2.26, "Ru170–C175": 2.15, "Ru170–C176": 2.15, "Ru170–C177": 2.25}, "height_of_its_Ru_above_the_undisturbed_layer's_highest_heavy_atom_Å": -0.7, "bonded_neighbours_Å": {"O148": "Si134 1.60, Ru170 2.15", "H149": "C171 1.09", "Ru170": "O148 2.15, 9 C at 2.15 to 2.26", "C171": "H149 1.09, H178 1.10, C177 1.51, C172 1.52"}, "bader_charges_e": {"O148": -1.47, "H149": 0.05, "Ru170": 0.9, "C171": 0.06}, "gap_eV": {"r²SCAN+rVV10": 2.9, "HSE06-D3(BJ)": 4.04}, "dipole_e_Å": 0.02}, {"state": "the surface without what leaves", "energy_eV": 1.83, "lengths_Å": {"Ru170–O148": 2.08}, "height_of_its_Ru_above_the_undisturbed_layer's_highest_heavy_atom_Å": -1.9, "bonded_neighbours_Å": {"O148": "Si134 1.60, Ru170 2.08", "Ru170": "O148 2.08, O130 2.17, C192 2.08, C193 2.09, C188 2.11, C187 2.11, C191 2.13"}, "bader_charges_e": {"O148": -1.49, "Ru170": 0.84}, "gap_eV": {"r²SCAN+rVV10": 2.59, "HSE06-D3(BJ)": 3.86}, "dipole_e_Å": -0.42}], "positions_Å": {"the reaction's top": "Si134 8.11 2.57 17.75; O148 7.15 3.44 18.75; H149 7.55 3.73 19.88; Ru170 5.31 2.50 19.56; C171 7.46 3.82 21.24; C172 6.15 4.44 21.29; C173 5.88 5.90 21.11; C174 6.24 6.70 22.36; C175 5.20 3.46 21.62; C176 5.88 2.20 21.78; C177 7.24 2.43 21.56; H178 8.38 4.35 21.48; H179 6.44 6.27 20.25; H180 4.82 6.04 20.87; H181 5.66 6.35 23.22; H182 6.03 7.76 22.22; H183 7.30 6.59 22.61; H184 4.16 3.66 21.85; H185 5.45 1.28 22.13; H186 8.01 1.67 21.61; C187 4.01 0.84 19.40; C188 3.22 2.02 19.57; C189 2.16 2.29 20.59; C190 2.20 1.38 21.81; C191 3.54 2.89 18.46; C192 4.47 2.22 17.61; C193 4.78 0.95 18.19; H194 4.02 -0.01 20.07; H195 2.20 3.34 20.89; H196 1.19 2.18 20.08; H197 3.14 1.49 22.35; H198 2.11 0.33 21.52; H199 1.39 1.61 22.49; H200 3.14 3.88 18.30; H201 4.91 2.64 16.71; H202 5.44 0.20 17.78"}}], "rates": {"celsius": [150, 250, 350], "gas_pressure_Pa": 10, "log10_collisions_with_a_site_per_second": [4.2, 4.1, 4.1], "the_whole_molecule": {"vibrations": "estimated", "entropy_of_adsorption_J_per_mol_K_at_250_C_and_1_bar": -198, "desorption": {"log10_prefactor_per_second_at_250_C": 18.2, "arrhenius_activation_energy_eV_at_250_C": {"r²SCAN+rVV10": 0.76, "rev-vdW-DF2": 0.66, "optB88-vdW": 1.1, "HSE06-D3(BJ)": 0.77, "ωB97M-V": 0.93}, "log10_rate_constant_per_second": {"r²SCAN+rVV10": [9.1, 10.9, 12.0], "rev-vdW-DF2": [10.4, 11.9, 12.9], "optB88-vdW": [5.1, 7.6, 9.3], "HSE06-D3(BJ)": [9.1, 10.9, 12.0], "ωB97M-V": [7.1, 9.3, 10.7], "spread": [5.3, 4.3, 3.6]}}, "log10_share_of_sites_taken_if_it_did_not_react": {"r²SCAN+rVV10": [-4.9, -6.7, -7.9], "rev-vdW-DF2": [-6.2, -7.8, -8.8], "optB88-vdW": [-1.0, -3.5, -5.2], "HSE06-D3(BJ)": [-4.9, -6.7, -7.9], "ωB97M-V": [-2.9, -5.1, -6.6], "spread": [5.2, 4.3, 3.6]}}, "reactions": [{"equation": "O–H* + Ru(EtCp)₂ → O–Ru(EtCp)* + EtCpH"}, {"equation": "[C₄H₁₀O₂Si]H* + Ru(EtCp)₂ → [C₄H₁₀O₂Si]Ru(EtCp)* + EtCpH, where the inhibitor's group is in square brackets", "vibrations": "estimated", "over_its_transition_state_from_the_bound_molecule": {"log10_prefactor_per_second_at_250_C": 12.8, "arrhenius_activation_energy_eV_at_250_C": {"r²SCAN+rVV10": 1.86, "rev-vdW-DF2": 1.78, "optB88-vdW": 1.74, "HSE06-D3(BJ)": 2.04, "ωB97M-V": 2.17}, "log10_rate_constant_per_second": {"r²SCAN+rVV10": [-9.3, -5.1, -2.2], "rev-vdW-DF2": [-8.4, -4.3, -1.6], "optB88-vdW": [-7.9, -3.9, -1.2], "HSE06-D3(BJ)": [-11.5, -6.8, -3.7], "ωB97M-V": [-13.0, -8.1, -4.7], "spread": [5.1, 4.2, 3.5]}}, "log10_reverse_rate_constant_per_second": {"r²SCAN+rVV10": [4.6, 6.3, 7.4], "rev-vdW-DF2": [4.6, 6.3, 7.5], "optB88-vdW": [4.5, 6.2, 7.4], "HSE06-D3(BJ)": [5.4, 6.9, 8.0], "ωB97M-V": [4.6, 6.3, 7.4], "spread": [0.9, 0.7, 0.6]}, "desorption_of_its_by_product": {"log10_prefactor_per_second_at_250_C": 19.0, "arrhenius_activation_energy_eV_at_250_C": {"r²SCAN+rVV10": 1.46, "rev-vdW-DF2": 1.45, "optB88-vdW": 1.6, "HSE06-D3(BJ)": 1.27, "ωB97M-V": 1.34}, "log10_rate_constant_per_second": {"r²SCAN+rVV10": [1.5, 4.9, 7.2], "rev-vdW-DF2": [1.7, 5.0, 7.2], "optB88-vdW": [-0.1, 3.6, 6.0], "HSE06-D3(BJ)": [3.8, 6.8, 8.7], "ωB97M-V": [3.0, 6.1, 8.2], "spread": [3.9, 3.2, 2.7]}}, "log10_chance_that_a_colliding_molecule_reacts_before_it_leaves": {"r²SCAN+rVV10": [-21.4, -17.3, -14.7], "rev-vdW-DF2": [-21.7, -17.6, -14.9], "optB88-vdW": [-17.3, -14.2, -11.9], "HSE06-D3(BJ)": [-22.1, -18.1, -15.8], "ωB97M-V": [-21.7, -17.7, -15.5], "spread": [4.8, 3.9, 3.9]}, "log10_rate_per_site_per_second_if_it_were_the_only_reaction": {"r²SCAN+rVV10": [-17.2, -13.2, -10.6], "rev-vdW-DF2": [-17.5, -13.4, -10.8], "optB88-vdW": [-13.2, -10.1, -7.9], "HSE06-D3(BJ)": [-17.9, -14.0, -11.7], "ωB97M-V": [-17.5, -13.6, -11.4], "spread": [4.7, 3.9, 3.8]}}]}}, "on_the_layer_with_one_molecule_missing": {"the_layer_alone": {"room_above_the_roomiest_site_Å": 3.3, "gap_eV": {"r²SCAN+rVV10": 5.17, "HSE06-D3(BJ)": 6.15}, "band_edges_from_the_vacuum_eV": {"r²SCAN+rVV10": {"highest_filled": -7.35, "lowest_empty": -2.17}, "HSE06-D3(BJ)": {"highest_filled": -8.08, "lowest_empty": -1.93}}, "dipole_e_Å": -0.7}, "binding": {"value": {"quantity": "adsorption energy of the whole precursor, which is negative where it binds", "eV": {"r²SCAN+rVV10": -1.04, "HSE06-D3(BJ)": -1.11, "optB88-vdW": -1.38, "rev-vdW-DF2": -0.98, "ωB97M-V": -1.13}, "agreement": "The slab's 5 methods with dispersion agree on the sign, and span 0.40 eV, or 38% of r²SCAN+rVV10's value."}, "held_by": "no bond or hydrogen bond, going by distances", "shortest_distances_Å": {"its C to an inhibitor's H": 2.12}, "height_of_its_Ru_above_the_undisturbed_layer's_highest_heavy_atom_Å": -1.2, "bader_charge_of_the_bound_molecule_e": 0.04}, "reactions": [{"sort": "exchange of its EtCp with the face's O–H", "equation": "O–H* + Ru(EtCp)₂ → O–Ru(EtCp)* + EtCpH", "outcome": "DFT converged a saddle. On the way in between the inhibitors, the potential found no hump that lay above both its own top of the reaction and a level 1.1 eV under the gas.", "doubts": ["Some of these results are doubtful; see the notes after them."], "values": [{"quantity": "energy of the saddle, from the layer and the gas apart", "eV": {"r²SCAN+rVV10": 1.09, "HSE06-D3(BJ)": 1.27, "optB88-vdW": 0.64, "rev-vdW-DF2": 1.15, "ωB97M-V": 1.25}, "agreement": "The slab's 5 methods with dispersion agree on the sign, and span 0.63 eV, or 58% of r²SCAN+rVV10's value."}, {"quantity": "barrier, from the bound precursor to the saddle", "eV": {"r²SCAN+rVV10": 2.13, "HSE06-D3(BJ)": 2.38, "optB88-vdW": 2.03, "rev-vdW-DF2": 2.13, "ωB97M-V": 2.39}, "agreement": "The slab's 5 methods with dispersion span 0.36 eV, or 17% of r²SCAN+rVV10's value."}, {"quantity": "reaction energy with all the products on the surface, from the layer and the gas apart", "eV": {"r²SCAN+rVV10": -0.01, "HSE06-D3(BJ)": 0.22, "optB88-vdW": -0.49, "rev-vdW-DF2": 0.04, "ωB97M-V": 0.11}, "agreement": "The slab's 5 methods with dispersion disagree on the sign, and span 0.71 eV."}, {"quantity": "reaction energy with its last product in the gas, from the layer and the gas apart", "eV": {"r²SCAN+rVV10": 1.4, "HSE06-D3(BJ)": 1.42, "optB88-vdW": 1.11, "rev-vdW-DF2": 1.45, "ωB97M-V": 1.37}, "agreement": "The slab's 5 methods with dispersion agree on the sign, and span 0.34 eV, or 24% of r²SCAN+rVV10's value."}], "states": [{"state": "the reaction's top", "energy_eV": 1.09, "lengths_Å": {"H98–C154": 1.41, "Ru153–O97": 2.29, "O97–H98": 1.22, "Ru153–C154": 2.96, "Ru153–C155": 2.48, "Ru153–C158": 2.19, "Ru153–C159": 2.41, "Ru153–C160": 2.94}, "height_of_its_Ru_above_the_undisturbed_layer's_highest_heavy_atom_Å": -2.4, "bonded_neighbours_Å": {"O97": "H98 1.22, Si79 1.63, Ru153 2.29", "H98": "O97 1.22", "Ru153": "8 C at 2.11 to 2.48, O97 2.29", "C154": "H161 1.09, C160 1.43, C155 1.46"}, "bader_charges_e": {"O97": -1.46, "H98": 0.45, "Ru153": 0.78, "C154": -0.2}, "gap_eV": {"r²SCAN+rVV10": 2.57, "HSE06-D3(BJ)": 3.61}, "dipole_e_Å": -0.3}, {"state": "the products on the surface", "energy_eV": -0.01, "lengths_Å": {"H98–C154": 1.09, "Ru153–O97": 2.2, "O97–H98": 2.39, "Ru153–C154": 2.76, "Ru153–C155": 2.26, "Ru153–C158": 2.15, "Ru153–C159": 2.19, "Ru153–C160": 2.32}, "height_of_its_Ru_above_the_undisturbed_layer's_highest_heavy_atom_Å": -2.4, "bonded_neighbours_Å": {"O97": "Si79 1.59, Ru153 2.20", "H98": "C154 1.09", "Ru153": "9 C at 2.15 to 2.32, O97 2.20", "C154": "H98 1.09, H161 1.10, C160 1.51, C155 1.52"}, "bader_charges_e": {"O97": -1.5, "H98": 0.04, "Ru153": 0.9, "C154": 0.06}, "gap_eV": {"r²SCAN+rVV10": 2.64, "HSE06-D3(BJ)": 3.78}, "dipole_e_Å": 0.13}, {"state": "the surface without what leaves", "energy_eV": 1.4, "lengths_Å": {"Ru153–O97": 2.09}, "height_of_its_Ru_above_the_undisturbed_layer's_highest_heavy_atom_Å": -3.0, "bonded_neighbours_Å": {"O97": "Si79 1.60, Ru153 2.09", "Ru153": "C170 2.08, C175 2.09, C176 2.10, C174 2.10, C171 2.12, O97 2.09, O113 2.21"}, "bader_charges_e": {"O97": -1.52, "Ru153": 0.84}, "gap_eV": {"r²SCAN+rVV10": 2.3, "HSE06-D3(BJ)": 3.67}, "dipole_e_Å": -0.23}], "positions_Å": {"the reaction's top": "Si79 11.28 6.67 15.06; O97 11.46 5.71 16.36; H98 10.56 5.92 17.16; Ru153 12.83 6.35 18.08; C154 9.88 6.40 18.30; C155 10.75 5.96 19.39; C156 10.55 4.73 20.21; C157 9.35 4.87 21.15; C158 11.59 7.04 19.74; C159 11.34 8.10 18.81; C160 10.24 7.74 18.02; H161 8.90 5.96 18.11; H162 10.40 3.87 19.57; H163 11.46 4.53 20.80; H164 9.46 5.73 21.81; H165 9.23 3.98 21.77; H166 8.43 5.00 20.57; H167 12.17 7.11 20.65; H168 11.82 9.07 18.80; H169 9.82 8.35 17.23; C170 14.61 6.70 19.17; C171 14.41 5.28 19.00; C172 14.35 4.23 20.05; C173 15.73 3.59 20.26; C174 14.41 5.02 17.58; C175 14.61 6.27 16.89; C176 14.71 7.30 17.87; H177 14.67 7.21 20.12; H178 13.99 4.66 20.98; H179 13.63 3.46 19.74; H180 16.10 3.14 19.34; H181 15.68 2.80 21.02; H182 16.46 4.33 20.59; H183 14.29 4.05 17.12; H184 14.68 6.40 15.82; H185 14.83 8.36 17.67"}, "notes_on_the_results": {"doubts": ["Its saddle wasn't followed down to the reactants and the products."]}}, {"sort": "an attack at the inhibitor's own O–H", "equation": "[C₄H₁₀O₂Si]H* + Ru(EtCp)₂ → [C₄H₁₀O₂Si]Ru(EtCp)* + EtCpH"}], "rates": {"celsius": [150, 250, 350], "gas_pressure_Pa": 10, "log10_collisions_with_a_site_per_second": [4.2, 4.1, 4.1], "the_whole_molecule": {"vibrations": "estimated", "entropy_of_adsorption_J_per_mol_K_at_250_C_and_1_bar": -198, "desorption": {"log10_prefactor_per_second_at_250_C": 18.2, "arrhenius_activation_energy_eV_at_250_C": {"r²SCAN+rVV10": 0.93, "rev-vdW-DF2": 0.86, "optB88-vdW": 1.27, "HSE06-D3(BJ)": 0.99, "ωB97M-V": 1.02}, "log10_rate_constant_per_second": {"r²SCAN+rVV10": [7.2, 9.3, 10.7], "rev-vdW-DF2": [8.0, 9.9, 11.3], "optB88-vdW": [3.1, 6.0, 8.0], "HSE06-D3(BJ)": [6.4, 8.7, 10.2], "ωB97M-V": [6.1, 8.4, 10.0], "spread": [4.9, 3.9, 3.3]}}, "log10_share_of_sites_taken_if_it_did_not_react": {"r²SCAN+rVV10": [-3.0, -5.2, -6.6], "rev-vdW-DF2": [-3.8, -5.8, -7.2], "optB88-vdW": [0.0, -1.9, -3.9], "HSE06-D3(BJ)": [-2.2, -4.5, -6.1], "ωB97M-V": [-1.9, -4.3, -5.9], "spread": [3.8, 3.9, 3.3]}}, "reactions": [{"equation": "O–H* + Ru(EtCp)₂ → O–Ru(EtCp)* + EtCpH", "vibrations": "estimated", "over_its_transition_state_from_the_bound_molecule": {"log10_prefactor_per_second_at_250_C": 12.8, "arrhenius_activation_energy_eV_at_250_C": {"r²SCAN+rVV10": 2.0, "rev-vdW-DF2": 2.0, "optB88-vdW": 1.9, "HSE06-D3(BJ)": 2.25, "ωB97M-V": 2.26}, "log10_rate_constant_per_second": {"r²SCAN+rVV10": [-11.1, -6.5, -3.4], "rev-vdW-DF2": [-11.0, -6.5, -3.4], "optB88-vdW": [-9.8, -5.5, -2.6], "HSE06-D3(BJ)": [-14.0, -8.9, -5.4], "ωB97M-V": [-14.1, -9.0, -5.5], "spread": [4.3, 3.5, 2.9]}}, "log10_reverse_rate_constant_per_second": {"r²SCAN+rVV10": [1.4, 3.7, 5.2], "rev-vdW-DF2": [1.4, 3.6, 5.1], "optB88-vdW": [1.0, 3.3, 4.9], "HSE06-D3(BJ)": [2.1, 4.2, 5.6], "ωB97M-V": [0.9, 3.2, 4.8], "spread": [1.2, 1.0, 0.8]}, "desorption_of_its_by_product": {"log10_prefactor_per_second_at_250_C": 19.0, "arrhenius_activation_energy_eV_at_250_C": {"r²SCAN+rVV10": 1.29, "rev-vdW-DF2": 1.29, "optB88-vdW": 1.48, "HSE06-D3(BJ)": 1.08, "ωB97M-V": 1.15}, "log10_rate_constant_per_second": {"r²SCAN+rVV10": [3.6, 6.6, 8.6], "rev-vdW-DF2": [3.7, 6.7, 8.6], "optB88-vdW": [1.4, 4.8, 7.1], "HSE06-D3(BJ)": [6.2, 8.7, 10.3], "ωB97M-V": [5.4, 8.0, 9.8], "spread": [4.8, 3.9, 3.2]}}, "log10_chance_that_a_colliding_molecule_reacts_before_it_leaves": {"r²SCAN+rVV10": [-18.3, -15.8, -14.2], "rev-vdW-DF2": [-19.0, -16.4, -14.6], "optB88-vdW": [-13.1, -11.5, -10.5], "HSE06-D3(BJ)": [-20.4, -17.6, -15.6], "ωB97M-V": [-20.2, -17.4, -15.5], "spread": [7.3, 6.1, 5.1]}, "log10_rate_per_site_per_second_if_it_were_the_only_reaction": {"r²SCAN+rVV10": [-14.1, -11.7, -10.1], "rev-vdW-DF2": [-14.8, -12.3, -10.6], "optB88-vdW": [-10.0, -7.4, -6.4], "HSE06-D3(BJ)": [-16.3, -13.5, -11.5], "ωB97M-V": [-16.0, -13.3, -11.4], "spread": [6.3, 6.1, 5.1]}}, {"equation": "[C₄H₁₀O₂Si]H* + Ru(EtCp)₂ → [C₄H₁₀O₂Si]Ru(EtCp)* + EtCpH, where the inhibitor's group is in square brackets", "note": "By r²SCAN+rVV10 at 150 °C its product mostly falls back, so its rate rests on the assumed further step, and would be higher if that is quicker.", "vibrations": "estimated", "over_its_transition_state_from_the_bound_molecule": {"log10_prefactor_per_second_at_250_C": 12.9, "log10_rate_constant_per_second": {"r²SCAN+rVV10": [-10.3, -5.9, -2.9], "rev-vdW-DF2": [-10.5, -6.0, -3.0], "optB88-vdW": [-9.6, -5.3, -2.4], "HSE06-D3(BJ)": [-13.4, -8.4, -4.9], "ωB97M-V": [-13.8, -8.7, -5.2], "spread": [4.2, 3.4, 2.8]}}, "log10_rate_per_site_per_second_if_it_were_the_only_reaction": {"r²SCAN+rVV10": [-16.8, -13.2, -10.5], "rev-vdW-DF2": [-17.4, -13.7, -11.0], "optB88-vdW": [-13.2, -10.2, -8.0], "HSE06-D3(BJ)": [-17.8, -13.7, -11.3], "ωB97M-V": [-17.3, -13.5, -11.2], "spread": [4.6, 3.5, 3.3]}}]}}, "run_times": ["annealing of the layer with the learned potential PET-MAD and D3(BJ), 2 runs (152 to 169 atoms): 1,009 to 1,497 s each on 16 vCPUs (AMD EPYC).", "search for the precursor's poses on the layer with the learned potential PET-MAD and D3(BJ), 2 runs (185 to 202 atoms): 1,461 to 1,662 s each on 16 vCPUs (AMD EPYC).", "search for the precursor's reaction in the layer with the learned potential PET-MAD and D3(BJ), 4 runs (185 to 202 atoms): 3,921 to 6,686 s each on 16 vCPUs (AMD EPYC).", "r²SCAN+rVV10 relaxation of a molecule in the DFT code, with the learned potential PET-MAD choosing the steps, 2 runs (33 atoms): 48 to 336 s each on 16 vCPUs (AMD EPYC).", "r²SCAN+rVV10 single point of a molecule in the DFT code, with a search for lower electronic states (33 atoms): 36 s on 16 vCPUs (AMD EPYC).", "r²SCAN+rVV10 relaxation, with the learned potential PET-MAD choosing the steps, 26 runs (152 to 202 atoms): 23 to 311 s each on 16 vCPUs (AMD EPYC, Intel Xeon).", "anneals by molecular dynamics, and relaxations with a learned potential, and not DFT, 6 runs (185 to 202 atoms): 139 to 268 s each on one shared H100.", "r²SCAN+rVV10 single point, with a search for lower electronic states, 17 runs (152 to 202 atoms): 79 to 418 s each on 16 vCPUs (AMD EPYC, Intel Xeon).", "r²SCAN+rVV10 search for a saddle in the DFT code, with the learned potential PET-MAD choosing the steps, 8 runs (185 to 202 atoms): 221 to 1,581 s each on 16 vCPUs (AMD EPYC, Intel Xeon).", "r²SCAN+rVV10 relaxation of a molecule in the DFT code, with the learned potential PET-MAD choosing the steps (17 atoms): 26 s on 8 vCPUs (AMD EPYC).", "r²SCAN+rVV10 single point of a molecule in the DFT code, with a search for lower electronic states (17 atoms): 52 s on 8 vCPUs (AMD EPYC).", "rev-vdW-DF2 single point, with a search for lower electronic states, 3 runs (152 to 185 atoms): 39 to 94 s each on 16 vCPUs (AMD EPYC).", "optB88-vdW single point, with a search for lower electronic states, 3 runs (152 to 185 atoms): 69 to 133 s each on 16 vCPUs (AMD EPYC, Intel Xeon).", "HSE06-D3(BJ) single point, with a search for lower electronic states, 3 runs (152 to 185 atoms): 200 to 444 s each on 16 vCPUs (AMD EPYC, Intel Xeon).", "ωB97M-V single point, with a search for lower electronic states, 3 runs (152 to 185 atoms): 637 to 1,255 s each on 16 vCPUs (AMD EPYC, Intel Xeon).", "rev-vdW-DF2 single point of a molecule in the DFT code, with a search for lower electronic states (33 atoms): 32 s on 16 vCPUs (AMD EPYC).", "optB88-vdW single point of a molecule in the DFT code, with a search for lower electronic states (33 atoms): 22 s on 16 vCPUs (AMD EPYC).", "HSE06-D3(BJ) single point of a molecule in the DFT code, with a search for lower electronic states (33 atoms): 10 s on one H200.", "ωB97M-V single point of a molecule in the DFT code, with a search for lower electronic states (33 atoms): 20 s on one H200.", "rev-vdW-DF2 single point of a molecule in the DFT code, with a search for lower electronic states (17 atoms): 24 s on 8 vCPUs (AMD EPYC).", "optB88-vdW single point of a molecule in the DFT code, with a search for lower electronic states (17 atoms): 18 s on 8 vCPUs (AMD EPYC).", "HSE06-D3(BJ) single point of a molecule in the DFT code, with a search for lower electronic states (17 atoms): 34 s on 8 vCPUs (AMD EPYC).", "ωB97M-V single point of a molecule in the DFT code, with a search for lower electronic states (17 atoms): 67 s on 8 vCPUs (AMD EPYC).", "rev-vdW-DF2 single points on 7 structures in the DFT code, with a search for lower electronic states, 2 runs (185 to 202 atoms): 473 to 701 s each on 16 vCPUs (AMD EPYC, Intel Xeon).", "optB88-vdW single points on 7 structures in the DFT code, with a search for lower electronic states, 2 runs (185 to 202 atoms): 634 to 1,835 s each on 16 vCPUs (Intel Xeon).", "HSE06-D3(BJ) single points on 7 structures in the DFT code, with a search for lower electronic states, 2 runs (185 to 202 atoms): 1,492 to 3,282 s each on 16 vCPUs (AMD EPYC, Intel Xeon).", "a run of the DFT code that needed more memory, 2 runs (185 atoms): 2,704 to 3,872 s each on 16 vCPUs (AMD EPYC, Intel Xeon).", "ωB97M-V single points on 7 structures in the DFT code, with a search for lower electronic states, 2 runs (185 to 202 atoms): 6,710 to 15,511 s each on 32 vCPUs (AMD EPYC, Intel Xeon)."]}